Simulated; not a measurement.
{"formula": "LaBiSb", "space_group": "Cmce", "property": "relaxed structure and formation energy", "method": {"name": "r²SCAN+rVV10", "program": "dft"}, "notes": ["A learned potential took the relaxation's first steps, and DFT finished it. No distortion of lower symmetry was looked for, except any that an order of spins or orbitals brings, so the crystal may be unstable against one.", "The hull is built from a list of measured and predicted phases of these elements, in the same method. Most of those were relaxed by a learned potential and then loosely by DFT, which in a few left the potential's cell as it was.", "Without spin–orbit coupling, which lowers free atoms of Tl, Pb, Bi and Po, the cohesive energy is too high.", "The states at the Fermi level are averaged over about 0.1 eV.", "The formation energy is relative to double hcp La, rhombohedral Bi and rhombohedral Sb."], "structure": {"cell": {"a": 6.438, "b": 6.342, "c": 18.781}, "sites": [["La", "8f", 0, 0.135, 0.1054], ["Bi", "8e", 0.25, 0.3655, 0.25], ["Sb", "8f", 0, 0.1273, 0.4373]], "relaxed_in": "r²SCAN+rVV10", "before_relaxation": {"source": "a calculated one, made by putting other elements into a structure from the Materials Project or the Crystallography Open Database and relaxing it with the learned potential PET-OMat", "space_group": "Cmce", "cell": {"a": 6.501, "b": 6.427, "c": 18.613}, "sites": [["La", "8f", 0, 0.1337, 0.1044], ["Bi", "8e", 0.25, 0.3656, 0.25], ["Sb", "8f", 0, 0.126, 0.4353]]}}, "values": {"formation_energy_eV_per_atom": -0.986, "energy_above_hull_meV_per_atom": 27, "cohesive_energy_eV_per_atom": 4.18, "band_gap_eV": 0.0, "states_at_fermi_level_per_eV_per_atom": 0.26, "unenhanced_sommerfeld_coefficient_mJ_per_K2_per_mol_of_atoms": 0.61, "density_g_per_cm3": 8.14, "volume_Å3_per_atom": 31.95, "magnetic_order": "none", "formation_energy_with_spin_orbit_eV_per_atom": -0.988, "band_gap_with_spin_orbit_eV": 0.0, "states_at_fermi_level_with_spin_orbit_per_eV_per_atom": 0.24, "dimensions_of_bonding": 3, "is_polar": false, "nearest_neighbours_Å": {"Sb–Sb": 2.85, "Bi–Bi": 3.17, "La–Sb": 3.22}, "neighbours": {"La": "5 Sb (1 at 3.22, 3 at 3.32 and 1 at 3.50 Å) and 4 Bi (2 at 3.48 and 2 at 3.59 Å)", "Bi": "4 Bi (2 at 3.17 and 2 at 3.22 Å) and 4 La (2 at 3.48 and 2 at 3.59 Å)", "Sb": "1 Sb at 2.85 Å and 5 La (1 at 3.22, 3 at 3.32 and 1 at 3.50 Å)"}, "lowest_mixture_of_other_formulas": [{"formula": "LaSb", "space_group": "Fm-3m", "share_of_atoms": 0.667, "formation_energy_eV_per_atom": -1.52, "structure_is_from": "the Materials Project"}, {"formula": "Bi", "share_of_atoms": 0.333}], "energy_above_that_mixture_meV_per_atom": 27}, "notes_on_the_results": {"notes": ["The values with spin–orbit coupling rest on a further run, with no atom moved. All the others leave it out. The coupling's change in the states at the Fermi level is only rough, above all near a band's edge, since its tetrahedra aren't corrected for the bands' curvature.", "Another structure of this formula, one from Alexandria in space group Cmcm, lies 33 meV per atom above the crystal.", "No lower state came from starting with parallel spins.", "It has no gap, as the valence and conduction bands overlap, by at least 0.57 eV.", "With spin–orbit coupling it has no gap, as the valence and conduction bands overlap by at least 0.25 eV. Without it there is none, as they overlap by at least 0.57 eV. The two overlaps come from different k-points, so a change in them needn't all be the coupling's."], "on_the_method": {"known_error": "On compounds with a large volume per atom in our tests, it missed measured formation enthalpies by 0.06 eV per atom and volumes by 1.7% on average. Its competing phases and elements may have used any of our builds. Put on one zero, their energies agreed within 0.13 meV per atom in nine of ten, but about one magnetic run in fifty ended in another state."}}, "run_times": {"relaxation_and_ground_state": ["The learned potential PET-MAD, first guess at the structure, which DFT may not use (12 atoms): 12 s on 4 vCPUs (AMD EPYC).", "r²SCAN+rVV10 single point, 2 runs (12 atoms): 19 s (100 k-points, light settings) and 20 s (24 k-points, spin-polarised) on 4 vCPUs (AMD EPYC).", "r²SCAN+rVV10 single point, 3 runs (12 atoms): from 10 s to 14 s (both of those: 100 k-points, spin-polarised, light settings) on 16 vCPUs (AMD EPYC), summing to 38 s.", "r²SCAN+rVV10 relaxation, 2 runs (12 atoms): 17 s (100 k-points, 6 steps) and 24 s (256 k-points, 5 steps) on 16 vCPUs (AMD EPYC).", "r²SCAN+rVV10 single point with band energies, 4 runs (12 atoms, 144 k-points): from 10 s (bands at 11 k-points) to 33 s (bands at 364 k-points) on 16 vCPUs (AMD EPYC), summing to 74 s.", "r²SCAN+rVV10 single point with density of states (12 atoms, 50 k-points, 400-point k-mesh for the density of states): 12 s on 16 vCPUs (AMD EPYC).", "r²SCAN+rVV10+SOC single point with density of states (12 atoms, 50 k-points, 400-point k-mesh for the density of states): 55 s on 16 vCPUs (AMD EPYC).", "r²SCAN+rVV10+SOC single point with band energies (12 atoms, 50 k-points, bands at 13 k-points): 23 s on 16 vCPUs (AMD EPYC).", "Together these used 68 vCPU-minutes."]}}